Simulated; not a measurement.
{"material": "monolayer BiOI on Ru(11-20)", "family": "contacts to monolayer semiconductors", "design": {"channel": "BiOI", "contact": "Ru", "face": "(11-20)"}, "system": "monolayer BiOI on Ru(11-20)", "channel": "BiOI", "contact": "Ru", "contact_structure": "hcp", "contact_face": "(11-20)", "method": "One unstrained sheet on a slab of the contact, relaxed in r²SCAN+rVV10 by our DFT code, with 0.1 eV of Gaussian smearing, from a structure that the learned potential PET-MAD had chosen and relaxed. The Fermi level and the electrostatic potential are from r²SCAN+rVV10 single points in our DFT code. The work of separation is from r²SCAN+rVV10 single points on the whole and its two parts, in our DFT code. The free sheet's HSE06 band edges, from our DFT code, with spin–orbit shifts from HSE06 runs with and without the coupling in our DFT code, are placed by the electrostatic potential at the sheet's innermost atoms. The values are the cells' weighted mean. The check against measurements used spin–orbit shifts from r²SCAN+rVV10 in VASP, and wasn't repeated with the shifts that are used here.", "check_against_measurements": {"summary": "Against published spectra of 18 monolayers on clean conductors (such as those of Bruix et al.), hole barriers were 0.20 eV off (root mean square, and 0.64 at worst), and the change from one channel to another 0.13 eV off, while three monolayer transistors' electron barriers (Xing et al. and Liu et al.) were 0.16 to 0.63 eV under the calculated ones. The change from one contact to another is much less sure: in those spectra it was 0.23 eV off, no better than predicting no change (0.20), and in devices, mostly of thicker flakes that were calculated as one sheet, it was 0.34 eV off against 0.42, a gain that rests on one laboratory's series, with only 5 of 14 large calculated changes measured at half their size or more. One more measured contact gave no result, as its relaxation didn't settle. A later comparison, with one spectrum each of MoSSe, WSSe, PtTe₂, phosphorene, arsenene and PbI₂ (such as that of Sakano et al.), was worse: their hole barriers were 0.38 eV off (0.73 for phosphorene), and a change of channel 0.41 eV, against 0.73 for predicting none. Beyond those, only the dichalcogenides of Mo and W, PtSe₂, InSe and GaSe were compared. The other properties, the metallic compounds and most of the other contacts weren't.", "properties": {"electron barrier": {"bar": "missed, with an error of 0.23 eV in a change of contact in spectra, against 0.20 for predicting no change, though it met the bar in devices and, over all the spectra, for a change of channel", "least_change_taken_as_resolved": "0.45 eV"}, "hole barrier": {"bar": "missed, with an error of 0.23 eV in a change of contact in spectra, against 0.20 for predicting no change, though it met the bar in devices and, over all the spectra, for a change of channel", "least_change_taken_as_resolved": "0.45 eV"}}, "failed": {"a barrier's change between two contacts, against spectra": "an error in a change of 0.23 eV, against a bar of 0.40 and 0.20 for predicting no change, though it beat that against devices"}}, "limits": "This is an ideal, clean and static contact to an undoped sheet, unlike a metal that is evaporated straight onto one. The free sheet's edges are moved rigidly, which leaves out the contact's screening of the gap and the mixing of their states. Barriers read from transistors can be far lower. Only pure Fe, Co and Ni have spin, and no charge density wave is looked for, though a contact's free top layer can relax into one. The sheet can shift one thin slab's work function by up to about 0.3 eV.", "caution": "Some of these results are doubtful; see the notes after them.", "definitions": "The electron barrier is the sheet's conduction edge less the Fermi level, and the hole barrier the Fermi level less its valence edge. The spacing is between the two facing planes of atoms. The work of separation parts the two without letting either relax.", "free_sheet": {"structure": "matlockite type", "lattice_A": [3.984, 3.984], "ionisation_energy_eV": 6.767, "electron_affinity_eV": 4.824}, "values": {"electron_barrier_eV": -0.616, "hole_barrier_eV": 2.559, "work_function_of_slab_underside_eV": 4.44, "vacuum_level_change_on_adding_sheet_eV": -0.187, "rigid_work_of_separation_J_per_m2": 1.021, "spacing_between_outer_planes_A": 2.432}, "cells": [{"contact_thickness": "6 planes", "contact_strains": [0.0036, -0.0265], "area_A2": 174.64, "weight": 0.5, "values": {"electron_barrier_eV": -0.606, "hole_barrier_eV": 2.549, "work_function_of_slab_underside_eV": 4.481, "vacuum_level_change_on_adding_sheet_eV": -0.218, "rigid_work_of_separation_J_per_m2": 1.017, "spacing_between_outer_planes_A": 2.437}, "largest_force_eV_per_A": 0.038, "structure_from_learned_potential": {"cell_A": [[3.984, 11.953, 0.0], [-11.953, 7.969, 0.0], [0.0, 0.0, 29.409]], "symbols": ["Bi", "I", "Bi", "O", "O", "I", "Bi", "I", "Bi", "O", "O", "I", "Bi", "I", "Bi", "O", "O", "I", "Bi", "I", "Bi", "O", "O", "I", "Bi", "I", "Bi", "O", "O", "I", "Bi", "I", "Bi", "O", "O", "I", "Bi", "I", "Bi", "O", "O", "I", "Bi", "I", "Bi", "O", "O", "I", "Bi", "I", "Bi", "O", "O", "I", "Bi", "I", "Bi", "O", "O", "I", "Bi", "I", "Bi", "O", "O", "I", "Ru", "Ru", "Ru", "Ru", "Ru", "Ru", "Ru", "Ru", "Ru", "Ru", "Ru", "Ru", "Ru", "Ru", "Ru", "Ru", "Ru", "Ru", "Ru", "Ru", "Ru", "Ru", "Ru", "Ru", "Ru", "Ru", "Ru", "Ru", "Ru", "Ru", "Ru", "Ru", "Ru", "Ru", "Ru", "Ru", "Ru", "Ru", "Ru", "Ru", "Ru", "Ru", "Ru", "Ru", "Ru", "Ru", "Ru", "Ru", "Ru", "Ru", "Ru", "Ru", "Ru", "Ru", "Ru", "Ru", "Ru", "Ru", "Ru", "Ru", "Ru", "Ru", "Ru", "Ru", "Ru", "Ru", "Ru", "Ru", "Ru", "Ru", "Ru", "Ru", "Ru", "Ru", "Ru", "Ru", "Ru", "Ru", "Ru", "Ru", "Ru", "Ru", "Ru", "Ru", "Ru", "Ru", "Ru", "Ru", "Ru", "Ru", "Ru", "Ru", "Ru", "Ru", "Ru", "Ru", "Ru", "Ru", "Ru", "Ru", "Ru", "Ru", "Ru", "Ru", "Ru", "Ru", "Ru", "Ru"], "positions_A": [[-15.856, 27.856, 20.535], [-13.857, 29.83, 22.396], [-13.852, 29.823, 18.078], [-15.849, 29.84, 19.287], [-13.876, 27.831, 19.263], [-15.983, 27.756, 16.067], [-15.842, 31.83, 20.534], [-13.848, 33.813, 22.401], [-13.861, 33.8, 18.098], [-15.842, 33.822, 19.27], [-13.859, 31.834, 19.271], [-15.669, 31.854, 15.907], [-15.837, 35.807, 20.535], [-13.863, 37.8, 22.403], [-13.868, 37.826, 18.104], [-15.865, 37.808, 19.302], [-13.862, 35.807, 19.276], [-15.881, 35.977, 16.002], [-11.877, 23.877, 20.534], [-9.874, 25.858, 22.401], [-9.873, 25.858, 18.076], [-11.884, 25.857, 19.258], [-9.864, 23.889, 19.293], [-11.693, 23.901, 16.008], [-11.871, 27.837, 20.532], [-9.885, 29.83, 22.398], [-9.869, 29.831, 18.128], [-11.88, 29.826, 19.28], [-9.881, 27.831, 19.289], [-12.022, 27.899, 16.07], [-11.872, 31.83, 20.542], [-9.871, 33.818, 22.402], [-9.878, 33.818, 18.116], [-11.859, 33.82, 19.279], [-9.864, 31.827, 19.291], [-11.782, 31.798, 16.258], [-11.877, 35.822, 20.528], [-9.879, 37.803, 22.399], [-9.884, 37.814, 18.095], [-11.875, 37.802, 19.273], [-9.877, 35.819, 19.276], [-11.866, 35.673, 16.046], [-7.88, 19.885, 20.565], [-5.882, 21.868, 22.405], [-5.898, 21.887, 18.119], [-7.866, 21.888, 19.305], [-5.896, 19.875, 19.289], [-7.948, 19.935, 16.28], [-7.882, 23.887, 20.548], [-5.882, 25.852, 22.406], [-5.892, 25.857, 18.097], [-7.862, 25.857, 19.263], [-5.871, 23.88, 19.277], [-7.74, 23.858, 16.131], [-7.877, 27.844, 20.543], [-5.895, 29.835, 22.408], [-5.886, 29.848, 18.142], [-7.886, 29.833, 19.308], [-5.885, 27.838, 19.281], [-8.007, 27.794, 16.067], [-7.884, 31.844, 20.562], [-5.88, 33.834, 22.409], [-5.884, 33.839, 18.133], [-7.876, 33.833, 19.302], [-5.894, 31.842, 19.304], [-7.878, 31.869, 16.076], [0.035, -0.022, 13.62], [1.308, 3.938, 13.62], [-3.092, 5.334, 13.63], [-7.521, 6.662, 13.639], [2.626, 7.941, 13.626], [-1.771, 9.29, 13.61], [-6.225, 10.616, 13.636], [-0.478, 13.32, 13.634], [-4.906, 14.601, 13.638], [-7.103, 17.47, 13.64], [-9.807, 9.525, 13.602], [-2.277, 2.863, 13.626], [-2.694, 16.204, 13.631], [-8.46, 13.463, 13.661], [-0.967, 6.867, 13.622], [-5.344, 8.232, 13.636], [0.372, 10.798, 13.604], [-4.071, 12.209, 13.628], [-9.733, 7.294, 12.316], [-8.399, 11.292, 12.3], [-0.88, 4.651, 12.325], [-5.298, 5.991, 12.319], [-7.083, 15.269, 12.324], [0.47, 8.624, 12.298], [-3.958, 9.98, 12.326], [1.771, 12.611, 12.344], [-2.642, 13.962, 12.328], [-4.941, 16.819, 12.325], [-7.612, 8.855, 12.311], [-0.105, 2.2, 12.321], [-4.512, 3.544, 12.313], [-6.274, 12.84, 12.313], [1.25, 6.181, 12.328], [-3.181, 7.526, 12.304], [2.579, 10.172, 12.33], [-1.844, 11.52, 12.338], [-7.526, 6.641, 10.978], [-6.198, 10.625, 10.978], [1.328, 3.984, 10.978], [-3.099, 5.313, 10.978], [-4.87, 14.61, 10.978], [2.656, 7.969, 10.978], [-1.771, 9.297, 10.978], [3.984, 11.953, 10.978], [-0.443, 13.282, 10.978], [-2.73, 16.159, 10.978], [-5.386, 8.19, 10.978], [-9.814, 9.518, 10.978], [-2.287, 2.878, 10.978], [-4.058, 12.175, 10.978], [-8.485, 13.503, 10.978], [-0.959, 6.862, 10.978], [-7.157, 17.487, 10.978], [0.369, 10.847, 10.978], [-5.313, 5.977, 9.61], [-3.984, 9.961, 9.61], [-8.412, 11.289, 9.61], [-0.885, 4.648, 9.61], [-2.656, 13.946, 9.61], [-7.084, 15.274, 9.61], [0.443, 8.633, 9.61], [-9.74, 7.305, 9.61], [1.771, 12.618, 9.61], [-4.501, 3.542, 9.61], [-3.173, 7.526, 9.61], [-7.6, 8.854, 9.61], [-0.074, 2.214, 9.61], [-1.845, 11.511, 9.61], [-6.272, 12.839, 9.61], [1.254, 6.198, 9.61], [-4.944, 16.823, 9.61], [2.582, 10.182, 9.61], [-3.099, 5.313, 8.256], [-1.771, 9.297, 8.256], [-6.198, 10.625, 8.256], [1.328, 3.984, 8.256], [-0.443, 13.282, 8.256], [-4.87, 14.61, 8.256], [2.656, 7.969, 8.256], [-7.526, 6.641, 8.256], [3.984, 11.953, 8.256], [-2.287, 2.878, 8.256], [-0.959, 6.862, 8.256], [-5.386, 8.19, 8.256], [-9.814, 9.518, 8.256], [0.369, 10.847, 8.256], [-4.058, 12.175, 8.256], [-8.485, 13.503, 8.256], [-2.73, 16.159, 8.256], [-7.157, 17.487, 8.256], [-0.885, 4.648, 7.0], [0.443, 8.633, 7.0], [-3.984, 9.961, 7.0], [-8.412, 11.289, 7.0], [1.771, 12.618, 7.0], [-2.656, 13.946, 7.0], [-7.084, 15.274, 7.0], [-5.313, 5.977, 7.0], [-9.74, 7.305, 7.0], [-0.074, 2.214, 7.0], [1.254, 6.198, 7.0], [-3.173, 7.526, 7.0], [-7.6, 8.854, 7.0], [2.582, 10.182, 7.0], [-1.845, 11.511, 7.0], [-6.272, 12.839, 7.0], [-4.501, 3.542, 7.0], [-4.944, 16.823, 7.0]]}, "structure_after_dft": {"cell_A": [[3.984, 11.953, 0.0], [-11.953, 7.969, 0.0], [0.0, 0.0, 29.409]], "symbols": ["Bi", "I", "Bi", "O", "O", "I", "Bi", "I", "Bi", "O", "O", "I", "Bi", "I", "Bi", "O", "O", "I", "Bi", "I", "Bi", "O", "O", "I", "Bi", "I", "Bi", "O", "O", "I", "Bi", "I", "Bi", "O", "O", "I", "Bi", "I", "Bi", "O", "O", "I", "Bi", "I", "Bi", "O", "O", "I", "Bi", "I", "Bi", "O", "O", "I", "Bi", "I", "Bi", "O", "O", "I", "Bi", "I", "Bi", "O", "O", "I", "Ru", "Ru", "Ru", "Ru", "Ru", "Ru", "Ru", "Ru", "Ru", "Ru", "Ru", "Ru", "Ru", "Ru", "Ru", "Ru", "Ru", "Ru", "Ru", "Ru", "Ru", "Ru", "Ru", "Ru", "Ru", "Ru", "Ru", "Ru", "Ru", "Ru", "Ru", "Ru", "Ru", "Ru", "Ru", "Ru", "Ru", "Ru", "Ru", "Ru", "Ru", "Ru", "Ru", "Ru", "Ru", "Ru", "Ru", "Ru", "Ru", "Ru", "Ru", "Ru", "Ru", "Ru", "Ru", "Ru", "Ru", "Ru", "Ru", "Ru", "Ru", "Ru", "Ru", "Ru", "Ru", "Ru", "Ru", "Ru", "Ru", "Ru", "Ru", "Ru", "Ru", "Ru", "Ru", "Ru", "Ru", "Ru", "Ru", "Ru", "Ru", "Ru", "Ru", "Ru", "Ru", "Ru", "Ru", "Ru", "Ru", "Ru", "Ru", "Ru", "Ru", "Ru", "Ru", "Ru", "Ru", "Ru", "Ru", "Ru", "Ru", "Ru", "Ru", "Ru", "Ru", "Ru", "Ru", "Ru"], "positions_A": [[-15.845, 27.846, 20.51], [-13.849, 29.835, 22.353], [-13.823, 29.803, 18.07], [-15.832, 29.83, 19.284], [-13.851, 27.824, 19.266], [-15.867, 27.789, 16.136], [-15.836, 31.826, 20.514], [-13.845, 33.826, 22.358], [-13.873, 33.783, 18.054], [-15.846, 33.823, 19.262], [-13.852, 31.852, 19.267], [-15.738, 31.816, 15.95], [-15.829, 35.8, 20.494], [-13.857, 37.799, 22.354], [-13.826, 37.814, 18.056], [-15.861, 37.8, 19.252], [-13.853, 35.813, 19.262], [-15.9, 35.913, 15.992], [-11.866, 23.857, 20.502], [-9.861, 25.848, 22.35], [-9.86, 25.843, 18.048], [-11.866, 25.846, 19.258], [-9.844, 23.861, 19.274], [-11.667, 23.848, 15.986], [-11.846, 27.827, 20.519], [-9.873, 29.834, 22.347], [-9.862, 29.826, 18.085], [-11.874, 29.836, 19.284], [-9.884, 27.835, 19.274], [-11.957, 27.902, 16.109], [-11.861, 31.834, 20.513], [-9.856, 33.818, 22.35], [-9.894, 33.832, 18.074], [-11.852, 33.827, 19.257], [-9.864, 31.839, 19.265], [-11.853, 31.843, 16.289], [-11.867, 35.818, 20.499], [-9.864, 37.794, 22.353], [-9.855, 37.825, 18.059], [-11.844, 37.789, 19.257], [-9.858, 35.808, 19.262], [-11.854, 35.734, 16.052], [-7.865, 19.862, 20.508], [-5.874, 21.858, 22.355], [-5.879, 21.895, 18.079], [-7.85, 21.869, 19.281], [-5.875, 19.848, 19.27], [-7.868, 19.884, 16.277], [-7.875, 23.86, 20.52], [-5.878, 25.857, 22.351], [-5.903, 25.842, 18.06], [-7.855, 25.845, 19.254], [-5.859, 23.866, 19.274], [-7.742, 23.829, 16.186], [-7.865, 27.847, 20.503], [-5.891, 29.833, 22.344], [-5.856, 29.826, 18.066], [-7.883, 29.83, 19.265], [-5.889, 27.839, 19.251], [-8.003, 27.789, 16.09], [-7.873, 31.831, 20.502], [-5.87, 33.818, 22.348], [-5.876, 33.822, 18.087], [-7.861, 33.823, 19.261], [-5.883, 31.822, 19.264], [-7.908, 31.85, 16.088], [-0.093, 0.034, 13.661], [1.249, 3.993, 13.667], [-3.208, 5.35, 13.665], [-7.671, 6.682, 13.693], [2.58, 7.985, 13.654], [-1.846, 9.299, 13.642], [-6.302, 10.652, 13.688], [-0.568, 13.316, 13.674], [-4.999, 14.632, 13.673], [-7.007, 17.456, 13.679], [-9.727, 9.496, 13.644], [-2.224, 2.865, 13.66], [-2.639, 16.144, 13.659], [-8.344, 13.459, 13.711], [-0.863, 6.863, 13.668], [-5.307, 8.182, 13.668], [0.487, 10.796, 13.657], [-3.964, 12.146, 13.666], [-9.75, 7.298, 12.316], [-8.41, 11.29, 12.319], [-0.882, 4.67, 12.342], [-5.32, 5.989, 12.325], [-7.084, 15.268, 12.326], [0.464, 8.64, 12.322], [-3.974, 9.97, 12.329], [1.776, 12.626, 12.334], [-2.66, 13.948, 12.329], [-4.934, 16.828, 12.323], [-7.604, 8.858, 12.329], [-0.096, 2.209, 12.331], [-4.518, 3.531, 12.326], [-6.263, 12.841, 12.317], [1.258, 6.179, 12.332], [-3.184, 7.513, 12.326], [2.589, 10.177, 12.328], [-1.847, 11.504, 12.333], [-7.526, 6.641, 10.995], [-6.198, 10.625, 10.995], [1.328, 3.984, 10.995], [-3.099, 5.313, 10.995], [-4.87, 14.61, 10.995], [2.656, 7.969, 10.995], [-1.771, 9.297, 10.995], [3.984, 11.953, 10.995], [-0.443, 13.282, 10.995], [-2.73, 16.159, 10.995], [-5.386, 8.19, 10.995], [-9.814, 9.518, 10.995], [-2.287, 2.878, 10.995], [-4.058, 12.175, 10.995], [-8.485, 13.503, 10.995], [-0.959, 6.862, 10.995], [-7.157, 17.487, 10.995], [0.369, 10.847, 10.995], [-5.313, 5.977, 9.622], [-3.984, 9.961, 9.622], [-8.412, 11.289, 9.622], [-0.885, 4.648, 9.622], [-2.656, 13.946, 9.622], [-7.084, 15.274, 9.622], [0.443, 8.633, 9.622], [-9.74, 7.305, 9.622], [1.771, 12.618, 9.622], [-4.501, 3.542, 9.622], [-3.173, 7.526, 9.622], [-7.6, 8.854, 9.622], [-0.074, 2.214, 9.622], [-1.845, 11.511, 9.622], [-6.272, 12.839, 9.622], [1.254, 6.198, 9.622], [-4.944, 16.823, 9.622], [2.582, 10.182, 9.622], [-3.099, 5.313, 8.263], [-1.771, 9.297, 8.263], [-6.198, 10.625, 8.263], [1.328, 3.984, 8.263], [-0.443, 13.282, 8.263], [-4.87, 14.61, 8.263], [2.656, 7.969, 8.263], [-7.526, 6.641, 8.263], [3.984, 11.953, 8.263], [-2.287, 2.878, 8.263], [-0.959, 6.862, 8.263], [-5.386, 8.19, 8.263], [-9.814, 9.518, 8.263], [0.369, 10.847, 8.263], [-4.058, 12.175, 8.263], [-8.485, 13.503, 8.263], [-2.73, 16.159, 8.263], [-7.157, 17.487, 8.263], [-0.885, 4.648, 6.985], [0.443, 8.633, 6.985], [-3.984, 9.961, 6.985], [-8.412, 11.289, 6.985], [1.771, 12.618, 6.985], [-2.656, 13.946, 6.985], [-7.084, 15.274, 6.985], [-5.313, 5.977, 6.985], [-9.74, 7.305, 6.985], [-0.074, 2.214, 6.985], [1.254, 6.198, 6.985], [-3.173, 7.526, 6.985], [-7.6, 8.854, 6.985], [2.582, 10.182, 6.985], [-1.845, 11.511, 6.985], [-6.272, 12.839, 6.985], [-4.501, 3.542, 6.985], [-4.944, 16.823, 6.985]]}}, {"contact_thickness": "7 planes", "contact_strains": [0.0036, -0.0265], "area_A2": 174.64, "weight": 0.5, "values": {"electron_barrier_eV": -0.625, "hole_barrier_eV": 2.569, "work_function_of_slab_underside_eV": 4.4, "vacuum_level_change_on_adding_sheet_eV": -0.156, "rigid_work_of_separation_J_per_m2": 1.025, "spacing_between_outer_planes_A": 2.427}, "largest_force_eV_per_A": 0.045, "structure_from_learned_potential": {"cell_A": [[3.984, 11.953, 0.0], [-11.953, 7.969, 0.0], [0.0, 0.0, 30.772]], "symbols": ["Bi", "I", "Bi", "O", "O", "I", "Bi", "I", "Bi", "O", "O", "I", "Bi", "I", "Bi", "O", "O", "I", "Bi", "I", "Bi", "O", "O", "I", "Bi", "I", "Bi", "O", "O", "I", "Bi", "I", "Bi", "O", "O", "I", "Bi", "I", "Bi", "O", "O", "I", "Bi", "I", "Bi", "O", "O", "I", "Bi", "I", "Bi", "O", "O", "I", "Bi", "I", "Bi", "O", "O", "I", "Bi", "I", "Bi", "O", "O", "I", "Ru", "Ru", "Ru", "Ru", "Ru", "Ru", "Ru", "Ru", "Ru", "Ru", "Ru", "Ru", "Ru", "Ru", "Ru", "Ru", "Ru", "Ru", "Ru", "Ru", "Ru", "Ru", "Ru", "Ru", "Ru", "Ru", "Ru", "Ru", "Ru", "Ru", "Ru", "Ru", "Ru", "Ru", "Ru", "Ru", "Ru", "Ru", "Ru", "Ru", "Ru", "Ru", "Ru", "Ru", "Ru", "Ru", "Ru", "Ru", "Ru", "Ru", "Ru", "Ru", "Ru", "Ru", "Ru", "Ru", "Ru", "Ru", "Ru", "Ru", "Ru", "Ru", "Ru", "Ru", "Ru", "Ru", "Ru", "Ru", "Ru", "Ru", "Ru", "Ru", "Ru", "Ru", "Ru", "Ru", "Ru", "Ru", "Ru", "Ru", "Ru", "Ru", "Ru", "Ru", "Ru", "Ru", "Ru", "Ru", "Ru", "Ru", "Ru", "Ru", "Ru", "Ru", "Ru", "Ru", "Ru", "Ru", "Ru", "Ru", "Ru", "Ru", "Ru", "Ru", "Ru", "Ru", "Ru", "Ru", "Ru", "Ru", "Ru", "Ru", "Ru", "Ru", "Ru", "Ru", "Ru", "Ru", "Ru", "Ru", "Ru", "Ru", "Ru", "Ru", "Ru", "Ru"], "positions_A": [[-14.958, 21.203, 21.905], [-12.975, 23.195, 23.77], [-12.964, 23.206, 19.504], [-14.966, 23.192, 20.668], [-12.966, 21.197, 20.644], [-15.099, 21.149, 17.428], [-14.964, 25.204, 21.92], [-12.959, 27.191, 23.768], [-12.959, 27.196, 19.492], [-14.954, 27.191, 20.657], [-12.972, 25.2, 20.664], [-14.958, 25.223, 17.434], [-14.972, 29.186, 21.891], [-12.968, 31.168, 23.763], [-12.966, 31.167, 19.437], [-14.977, 31.166, 20.616], [-12.955, 29.198, 20.653], [-14.776, 29.207, 17.362], [-10.968, 17.219, 21.901], [-8.972, 19.202, 23.766], [-8.989, 19.189, 19.463], [-10.969, 19.211, 20.636], [-8.986, 17.224, 20.635], [-10.798, 17.244, 17.268], [-10.965, 21.196, 21.9], [-8.988, 23.189, 23.767], [-8.994, 23.214, 19.467], [-10.992, 23.196, 20.664], [-8.989, 21.194, 20.64], [-11.014, 21.369, 17.36], [-10.974, 25.195, 21.927], [-8.976, 27.178, 23.769], [-8.991, 27.198, 19.483], [-10.958, 27.198, 20.667], [-8.99, 25.184, 20.651], [-11.04, 25.247, 17.639], [-10.976, 29.197, 21.911], [-8.977, 31.164, 23.772], [-8.987, 31.168, 19.462], [-10.956, 31.168, 20.626], [-8.964, 29.192, 20.641], [-10.828, 29.172, 17.498], [-6.995, 13.224, 21.891], [-5.01, 15.218, 23.759], [-4.995, 15.22, 19.486], [-7.006, 15.214, 20.64], [-5.007, 13.219, 20.648], [-7.156, 13.29, 17.43], [-6.997, 17.219, 21.903], [-4.997, 19.207, 23.762], [-5.006, 19.208, 19.473], [-6.985, 19.209, 20.64], [-4.991, 17.217, 20.648], [-6.914, 17.191, 17.619], [-7.003, 21.21, 21.89], [-5.002, 23.19, 23.76], [-5.011, 23.202, 19.457], [-7.001, 23.189, 20.635], [-5.003, 21.207, 20.636], [-6.987, 21.061, 17.405], [-6.996, 25.196, 21.898], [-4.996, 27.171, 23.759], [-4.994, 27.165, 19.442], [-6.99, 27.181, 20.653], [-5.018, 25.172, 20.624], [-7.128, 25.094, 17.431], [-0.041, -0.003, 15.002], [1.324, 4.015, 15.004], [-3.072, 5.294, 14.983], [-7.565, 6.679, 14.998], [2.62, 7.962, 15.002], [-1.8, 9.252, 14.986], [-6.198, 10.648, 14.993], [-0.475, 13.255, 14.989], [-4.877, 14.604, 14.976], [-7.161, 17.516, 14.992], [-9.778, 9.563, 14.993], [-2.227, 2.853, 15.004], [-2.723, 16.111, 14.966], [-8.431, 13.542, 15.003], [-0.944, 6.867, 14.966], [-5.37, 8.173, 14.991], [0.404, 10.8, 15.028], [-4.056, 12.18, 14.986], [-9.728, 7.321, 13.687], [-8.4, 11.305, 13.678], [-0.883, 4.638, 13.674], [-5.313, 5.971, 13.7], [-7.059, 15.292, 13.684], [0.454, 8.637, 13.657], [-3.981, 9.965, 13.684], [1.771, 12.612, 13.68], [-2.629, 13.938, 13.656], [-4.94, 16.831, 13.694], [-7.61, 8.856, 13.671], [-0.069, 2.21, 13.683], [-4.502, 3.531, 13.688], [-6.276, 12.837, 13.663], [1.245, 6.198, 13.669], [-3.201, 7.513, 13.679], [2.586, 10.182, 13.672], [-1.845, 11.492, 13.688], [-7.526, 6.641, 12.344], [-6.198, 10.625, 12.344], [1.328, 3.984, 12.344], [-3.099, 5.313, 12.344], [-4.87, 14.61, 12.344], [2.656, 7.969, 12.344], [-1.771, 9.297, 12.344], [3.984, 11.953, 12.344], [-0.443, 13.282, 12.344], [-2.73, 16.159, 12.344], [-5.386, 8.19, 12.344], [-9.814, 9.518, 12.344], [-2.287, 2.878, 12.344], [-4.058, 12.175, 12.344], [-8.485, 13.503, 12.344], [-0.959, 6.862, 12.344], [-7.157, 17.487, 12.344], [0.369, 10.847, 12.344], [-5.313, 5.977, 10.976], [-3.984, 9.961, 10.976], [-8.412, 11.289, 10.976], [-0.885, 4.648, 10.976], [-2.656, 13.946, 10.976], [-7.084, 15.274, 10.976], [0.443, 8.633, 10.976], [-9.74, 7.305, 10.976], [1.771, 12.618, 10.976], [-4.501, 3.542, 10.976], [-3.173, 7.526, 10.976], [-7.6, 8.854, 10.976], [-0.074, 2.214, 10.976], [-1.845, 11.511, 10.976], [-6.272, 12.839, 10.976], [1.254, 6.198, 10.976], [-4.944, 16.823, 10.976], [2.582, 10.182, 10.976], [-3.099, 5.313, 9.601], [-1.771, 9.297, 9.601], [-6.198, 10.625, 9.601], [1.328, 3.984, 9.601], [-0.443, 13.282, 9.601], [-4.87, 14.61, 9.601], [2.656, 7.969, 9.601], [-7.526, 6.641, 9.601], [3.984, 11.953, 9.601], [-2.287, 2.878, 9.601], [-0.959, 6.862, 9.601], [-5.386, 8.19, 9.601], [-9.814, 9.518, 9.601], [0.369, 10.847, 9.601], [-4.058, 12.175, 9.601], [-8.485, 13.503, 9.601], [-2.73, 16.159, 9.601], [-7.157, 17.487, 9.601], [-0.885, 4.648, 8.262], [0.443, 8.633, 8.262], [-3.984, 9.961, 8.262], [-8.412, 11.289, 8.262], [1.771, 12.618, 8.262], [-2.656, 13.946, 8.262], [-7.084, 15.274, 8.262], [-5.313, 5.977, 8.262], [-9.74, 7.305, 8.262], [-0.074, 2.214, 8.262], [1.254, 6.198, 8.262], [-3.173, 7.526, 8.262], [-7.6, 8.854, 8.262], [2.582, 10.182, 8.262], [-1.845, 11.511, 8.262], [-6.272, 12.839, 8.262], [-4.501, 3.542, 8.262], [-4.944, 16.823, 8.262], [1.328, 3.984, 7.0], [2.656, 7.969, 7.0], [-1.771, 9.297, 7.0], [-6.198, 10.625, 7.0], [3.984, 11.953, 7.0], [-0.443, 13.282, 7.0], [-4.87, 14.61, 7.0], [-3.099, 5.313, 7.0], [-7.526, 6.641, 7.0], [-9.814, 9.518, 7.0], [-8.485, 13.503, 7.0], [-0.959, 6.862, 7.0], [-5.386, 8.19, 7.0], [-7.157, 17.487, 7.0], [0.369, 10.847, 7.0], [-4.058, 12.175, 7.0], [-2.287, 2.878, 7.0], [-2.73, 16.159, 7.0]]}, "structure_after_dft": {"cell_A": [[3.984, 11.953, 0.0], [-11.953, 7.969, 0.0], [0.0, 0.0, 30.772]], "symbols": ["Bi", "I", "Bi", "O", "O", "I", "Bi", "I", "Bi", "O", "O", "I", "Bi", "I", "Bi", "O", "O", "I", "Bi", "I", "Bi", "O", "O", "I", "Bi", "I", "Bi", "O", "O", "I", "Bi", "I", "Bi", "O", "O", "I", "Bi", "I", "Bi", "O", "O", "I", "Bi", "I", "Bi", "O", "O", "I", "Bi", "I", "Bi", "O", "O", "I", "Bi", "I", "Bi", "O", "O", "I", "Bi", "I", "Bi", "O", "O", "I", "Ru", "Ru", "Ru", "Ru", "Ru", "Ru", "Ru", "Ru", "Ru", "Ru", "Ru", "Ru", "Ru", "Ru", "Ru", "Ru", "Ru", "Ru", "Ru", "Ru", "Ru", "Ru", "Ru", "Ru", "Ru", "Ru", "Ru", "Ru", "Ru", "Ru", "Ru", "Ru", "Ru", "Ru", "Ru", "Ru", "Ru", "Ru", "Ru", "Ru", "Ru", "Ru", "Ru", "Ru", "Ru", "Ru", "Ru", "Ru", "Ru", "Ru", "Ru", "Ru", "Ru", "Ru", "Ru", "Ru", "Ru", "Ru", "Ru", "Ru", "Ru", "Ru", "Ru", "Ru", "Ru", "Ru", "Ru", "Ru", "Ru", "Ru", "Ru", "Ru", "Ru", "Ru", "Ru", "Ru", "Ru", "Ru", "Ru", "Ru", "Ru", "Ru", "Ru", "Ru", "Ru", "Ru", "Ru", "Ru", "Ru", "Ru", "Ru", "Ru", "Ru", "Ru", "Ru", "Ru", "Ru", "Ru", "Ru", "Ru", "Ru", "Ru", "Ru", "Ru", "Ru", "Ru", "Ru", "Ru", "Ru", "Ru", "Ru", "Ru", "Ru", "Ru", "Ru", "Ru", "Ru", "Ru", "Ru", "Ru", "Ru", "Ru", "Ru", "Ru", "Ru", "Ru"], "positions_A": [[-14.944, 21.204, 21.859], [-12.971, 23.19, 23.702], [-12.936, 23.181, 19.424], [-14.96, 23.186, 20.622], [-12.968, 21.195, 20.607], [-15.07, 21.133, 17.448], [-14.953, 25.187, 21.86], [-12.951, 27.174, 23.706], [-12.955, 27.175, 19.445], [-14.942, 27.18, 20.619], [-12.963, 25.179, 20.622], [-14.989, 25.204, 17.441], [-14.96, 29.165, 21.861], [-12.955, 31.158, 23.708], [-12.954, 31.151, 19.406], [-14.962, 31.157, 20.617], [-12.94, 29.172, 20.63], [-14.767, 29.155, 17.335], [-10.962, 17.214, 21.874], [-8.969, 19.214, 23.716], [-8.997, 19.169, 19.418], [-10.97, 19.21, 20.621], [-8.978, 17.237, 20.627], [-10.863, 17.208, 17.313], [-10.954, 21.186, 21.853], [-8.984, 23.187, 23.713], [-8.952, 23.205, 19.417], [-10.988, 23.19, 20.611], [-8.979, 21.202, 20.622], [-11.022, 21.304, 17.34], [-10.961, 25.171, 21.868], [-8.97, 27.168, 23.714], [-8.974, 27.206, 19.442], [-10.946, 27.178, 20.639], [-8.97, 25.159, 20.63], [-10.968, 25.2, 17.632], [-10.971, 29.169, 21.88], [-8.972, 31.166, 23.709], [-9.001, 31.15, 19.417], [-10.949, 31.152, 20.613], [-8.954, 29.174, 20.635], [-10.837, 29.14, 17.541], [-6.969, 13.215, 21.877], [-4.997, 15.221, 23.705], [-4.986, 15.216, 19.44], [-7.0, 15.222, 20.639], [-5.009, 13.22, 20.629], [-7.078, 13.288, 17.459], [-6.985, 17.22, 21.873], [-4.981, 19.203, 23.708], [-5.021, 19.222, 19.434], [-6.976, 19.212, 20.618], [-4.99, 17.224, 20.621], [-6.98, 17.227, 17.646], [-6.994, 21.207, 21.859], [-4.99, 23.181, 23.711], [-4.979, 23.214, 19.421], [-6.971, 23.177, 20.616], [-4.984, 21.196, 20.621], [-6.982, 21.121, 17.404], [-6.986, 25.188, 21.872], [-4.99, 27.175, 23.712], [-4.964, 27.144, 19.43], [-6.973, 27.17, 20.644], [-4.992, 25.166, 20.626], [-7.014, 25.134, 17.493], [-0.131, 0.027, 15.04], [1.173, 4.033, 15.054], [-3.189, 5.343, 15.019], [-7.653, 6.677, 15.037], [2.539, 8.008, 15.053], [-1.856, 9.302, 15.027], [-6.318, 10.666, 15.03], [-0.517, 13.303, 15.018], [-4.968, 14.616, 15.013], [-7.055, 17.459, 15.028], [-9.725, 9.496, 15.02], [-2.134, 2.842, 15.048], [-2.615, 16.11, 15.018], [-8.394, 13.485, 15.032], [-0.854, 6.83, 15.015], [-5.314, 8.178, 15.029], [0.519, 10.794, 15.072], [-3.958, 12.178, 15.029], [-9.751, 7.305, 13.686], [-8.429, 11.301, 13.686], [-0.904, 4.644, 13.675], [-5.318, 5.988, 13.696], [-7.085, 15.282, 13.69], [0.434, 8.632, 13.677], [-3.991, 9.981, 13.701], [1.761, 12.611, 13.688], [-2.645, 13.95, 13.686], [-4.935, 16.813, 13.691], [-7.606, 8.846, 13.688], [-0.057, 2.219, 13.685], [-4.489, 3.538, 13.687], [-6.272, 12.829, 13.682], [1.265, 6.203, 13.689], [-3.186, 7.522, 13.692], [2.601, 10.185, 13.675], [-1.832, 11.493, 13.695], [-7.526, 6.641, 12.353], [-6.198, 10.625, 12.353], [1.328, 3.984, 12.353], [-3.099, 5.313, 12.353], [-4.87, 14.61, 12.353], [2.656, 7.969, 12.353], [-1.771, 9.297, 12.353], [3.984, 11.953, 12.353], [-0.443, 13.282, 12.353], [-2.73, 16.159, 12.353], [-5.386, 8.19, 12.353], [-9.814, 9.518, 12.353], [-2.287, 2.878, 12.353], [-4.058, 12.175, 12.353], [-8.485, 13.503, 12.353], [-0.959, 6.862, 12.353], [-7.157, 17.487, 12.353], [0.369, 10.847, 12.353], [-5.313, 5.977, 10.994], [-3.984, 9.961, 10.994], [-8.412, 11.289, 10.994], [-0.885, 4.648, 10.994], [-2.656, 13.946, 10.994], [-7.084, 15.274, 10.994], [0.443, 8.633, 10.994], [-9.74, 7.305, 10.994], [1.771, 12.618, 10.994], [-4.501, 3.542, 10.994], [-3.173, 7.526, 10.994], [-7.6, 8.854, 10.994], [-0.074, 2.214, 10.994], [-1.845, 11.511, 10.994], [-6.272, 12.839, 10.994], [1.254, 6.198, 10.994], [-4.944, 16.823, 10.994], [2.582, 10.182, 10.994], [-3.099, 5.313, 9.612], [-1.771, 9.297, 9.612], [-6.198, 10.625, 9.612], [1.328, 3.984, 9.612], [-0.443, 13.282, 9.612], [-4.87, 14.61, 9.612], [2.656, 7.969, 9.612], [-7.526, 6.641, 9.612], [3.984, 11.953, 9.612], [-2.287, 2.878, 9.612], [-0.959, 6.862, 9.612], [-5.386, 8.19, 9.612], [-9.814, 9.518, 9.612], [0.369, 10.847, 9.612], [-4.058, 12.175, 9.612], [-8.485, 13.503, 9.612], [-2.73, 16.159, 9.612], [-7.157, 17.487, 9.612], [-0.885, 4.648, 8.273], [0.443, 8.633, 8.273], [-3.984, 9.961, 8.273], [-8.412, 11.289, 8.273], [1.771, 12.618, 8.273], [-2.656, 13.946, 8.273], [-7.084, 15.274, 8.273], [-5.313, 5.977, 8.273], [-9.74, 7.305, 8.273], [-0.074, 2.214, 8.273], [1.254, 6.198, 8.273], [-3.173, 7.526, 8.273], [-7.6, 8.854, 8.273], [2.582, 10.182, 8.273], [-1.845, 11.511, 8.273], [-6.272, 12.839, 8.273], [-4.501, 3.542, 8.273], [-4.944, 16.823, 8.273], [1.328, 3.984, 6.987], [2.656, 7.969, 6.987], [-1.771, 9.297, 6.987], [-6.198, 10.625, 6.987], [3.984, 11.953, 6.987], [-0.443, 13.282, 6.987], [-4.87, 14.61, 6.987], [-3.099, 5.313, 6.987], [-7.526, 6.641, 6.987], [-9.814, 9.518, 6.987], [-8.485, 13.503, 6.987], [-0.959, 6.862, 6.987], [-5.386, 8.19, 6.987], [-7.157, 17.487, 6.987], [0.369, 10.847, 6.987], [-4.058, 12.175, 6.987], [-2.287, 2.878, 6.987], [-2.73, 16.159, 6.987]]}}], "notes_on_the_results": {"notes": ["in the slab's own method the sheet's conduction edge lies at −0.46 eV from the Fermi level, so with 0.1 eV of smearing electrons enter that band and hold the Fermi level there; the electron barrier uses HSE06's edge with its spin–orbit shift, which lies at −0.16 eV from that one", "a negative electron barrier means that there is none, and its size is overstated, by up to 0.16 eV, since in the slab's own method, which has no spin–orbit coupling, that band begins to fill so much later", "the sheet is chemically bound, by over 1 J/m², so mixed states may lie in its gap, and the barriers only say where the free sheet's edges would lie"]}, "run_times": ["starting structure from the learned potential PET-MAD, 2 runs (174 to 192 atoms): 121 to 139 s each on 16 vCPUs (AMD EPYC).", "r²SCAN+rVV10 relaxation in our DFT code, 2 runs (174 to 192 atoms): 4,892 to 6,123 s each on 60 vCPUs (Intel Xeon).", "r²SCAN+rVV10 single point in our DFT code, 2 runs (174 to 192 atoms): 574 to 659 s each on 60 vCPUs (AMD EPYC, Intel Xeon).", "r²SCAN+rVV10 single points on the whole and its two parts in our DFT code, 2 runs (174 to 192 atoms): 1,075 to 1,120 s each on 60 vCPUs (Intel Xeon).", "HSE06 run on the free sheet of BiOI for its spin–orbit shifts, without the coupling, started from r²SCAN, in our DFT code (6 atoms): 30 s on 16 vCPUs (Intel Xeon).", "HSE06 run on the free sheet of BiOI for its spin–orbit shifts, with the coupling, started from r²SCAN, in our DFT code (6 atoms): 369 s on 16 vCPUs (Intel Xeon)."]}